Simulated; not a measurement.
{"material": "amorphous SiO₂/largely crystalline HfO₂ with an oxide layer of 75% Al and 25% Lu", "family": "dipole layers between amorphous silica and largely crystalline hafnia", "design": {"dopant": "Al", "codopant": "Lu", "share": 25}, "added_cations_1e14_per_cm2": {"Al": 5.44, "Lu": 1.81}, "method": "Learned potentials made this structure. NEP89 quenched the two films, and PET-MAD relaxed them, and then, with every mass set to 25 u, melted the middle of the stack at 5000 K, held it at 3200 K for 4.5 ps, cooled it to 1400 K in 9 ps and then to 100 K, and relaxed it. r²SCAN at 500 eV (PAW, Γ point, dipole correction) then relaxed it for up to 12 steps, towards 0.12 eV/Å. Atoms tagged 0 stayed where the potentials put them, and those tagged 2 moved as one body. The undoped stacks' and crystalline oxides' values were calculated beforehand in the DFT code, with the same PAW files. A threshold shift is the vacuum step of a blank, which is the same stack with a layer of HfO₂, less this stack's.", "check_against_measurements": "This method missed its check: for six elements, differences between mean shifts were 0.32 V off, where 0.25 was allowed and predicting no change gives 0.44. That supports a large change's direction, and not its size. The other quantities are unchecked. Measured with Al alone, in other stacks: +40 mV for each 10¹⁴/cm² (Suarez-Segovia et al., IEEE Electron Device Letters), and +0.12 V for 0.56 nm of its oxide (Zheng et al., IEEE Transactions on Electron Devices, 2022). No measured shift was compared for Lu.", "limits": "There is no silicon channel, gate metal or fixed charge, and the layer was put at the interface by hand. The potentials have no explicit long-range electrostatics. PET-MAD's energies favour large dipoles more than r²SCAN's do, so it probably exaggerates differences between layers. The slab's free faces can set its gap. The melt's height is fixed by an assumed volume for each oxide, which the added thickness mostly repeats.", "note": "This is one small glass. Its step scatters from glass to glass by 0.6 to 1.2 V, depending on the layer, so only the mean of many is a prediction. A state's shares are as the DFT code divides it among the atoms, and another division would give other shares.", "zero_of_the_shifts": "The blank only adds HfO₂ to HfO₂, which should shift nothing, yet its vacuum step lies 0.26 ± 0.05 V from that of the stack with no layer, for an unknown cause. So the zero of these shifts is unsure by about that much, and those from the blank were mostly more negative than the measured ones. This layer's mean shift is negative from the blank and positive from the stack with no layer, so the calculation doesn't show which way it moves a threshold.", "threshold_shift_of_all_cells_V": {"mean": -0.041, "standard_error": 0.077, "cells": 127, "mean_from_the_stack_with_no_layer": 0.223}, "r2SCAN": {"vacuum_step_hafnia_less_silica_eV": -1.768, "slab_gap_eV": 3.917, "highest_filled_state_shares": {"O": 0.91, "Si": 0.03, "Hf": 0.0, "Al": 0.01, "Lu": 0.05}, "lowest_empty_state_shares": {"O": 0.45, "Si": 0.02, "Hf": 0.48, "Al": 0.03, "Lu": 0.02}, "threshold_shift_V": -0.061, "largest_force_left_eV_per_angstrom": 0.218, "dopants": {"Al": {"effective_coordination_number": 4.04, "oxygen_bond_angstrom": 1.777, "share_of_its_oxygens_on_Si": 0.36, "share_of_its_oxygens_on_Hf": 0.77}, "Lu": {"effective_coordination_number": 4.73, "oxygen_bond_angstrom": 2.202, "share_of_its_oxygens_on_Si": 0.67, "share_of_its_oxygens_on_Hf": 0.44}}, "Si_O_Si_bridges": 38, "oxygens_on_one_Si": 20, "O_O_bonds": 0}, "structure_from_the_learned_potentials": {"cell_angstrom": [10.5, 10.5, 29.0], "elements": "O O Si O O Si O O O O Si Si O Si O O Si Si Si O Si O O O Si Si O O O O Si Si O O O O Si O O O O O Si O Si Si O Si O O O O Si O O O O O O O O Si O Si Si Si O O Si O O O O O Hf O O O O O O Hf Hf Hf Hf O Hf Hf O O O O O O O Hf O Hf O O O O O O Hf O Hf Hf O O Hf O Hf O O O O O Hf Hf Hf O O Hf O O O Hf O O O Hf Hf O O Hf O O O O Hf Hf O O O O Al Al Al O Al O O O Al O O O O Lu O Lu Al O", "tags": "10011100110111100111001010010100011010000001010000110001011001111111010121122121211112211111222221211221122211222122111111112222111221221211222211111111111111111111", "positions_angstrom": [[10.182, 4.778, 11.362], [4.109, 6.675, 7.593], [1.584, 4.051, 8.116], [8.998, 1.083, 11.126], [7.543, 5.511, 10.968], [1.118, 4.055, 11.211], [2.352, 7.379, 5.84], [8.678, 5.124, 7.733], [3.99, 1.584, 10.512], [8.684, 3.454, 9.813], [1.629, 8.667, 6.56], [4.906, 6.416, 13.086], [7.928, 7.516, 17.06], [1.8, 9.254, 9.596], [7.916, 9.851, 12.726], [1.655, 8.47, 8.186], [7.398, 9.168, 8.649], [1.943, 5.788, 13.542], [7.666, 0.224, 11.398], [7.868, 3.473, 15.287], [3.836, 0.393, 6.418], [2.869, 3.189, 7.648], [8.087, 0.781, 15.115], [0.127, 3.354, 7.952], [7.421, 1.997, 15.878], [7.943, 5.652, 6.369], [7.91, 9.407, 5.549], [1.719, 0.506, 9.469], [6.96, 10.434, 7.729], [0.786, 9.011, 10.771], [5.672, 6.67, 8.013], [6.789, 10.482, 6.108], [5.194, 10.15, 5.868], [3.418, 9.423, 9.944], [1.18, 7.183, 13.542], [5.534, 3.272, 6.774], [0.459, 9.548, 17.998], [0.074, 8.82, 6.072], [6.182, 8.06, 8.708], [6.534, 6.389, 6.681], [7.602, 4.289, 5.497], [2.514, 9.981, 6.166], [3.943, 3.288, 6.418], [4.31, 2.573, 12.894], [9.007, 8.393, 6.275], [4.534, 9.011, 14.541], [3.984, 0.674, 8.023], [2.973, 6.073, 6.587], [8.116, 2.613, 7.4], [3.692, 1.853, 5.664], [1.2, 2.552, 11.909], [1.73, 4.17, 9.735], [9.042, 3.619, 8.248], [3.614, 4.779, 5.764], [7.008, 1.477, 5.464], [4.982, 6.109, 11.476], [8.846, 6.849, 5.722], [2.127, 4.894, 12.175], [4.916, 8.056, 13.277], [8.65, 8.45, 7.873], [5.913, 5.393, 8.981], [3.406, 0.517, 9.501], [6.32, 1.144, 11.579], [8.626, 4.309, 11.204], [5.111, 2.229, 11.534], [5.987, 5.167, 10.59], [3.535, 5.924, 13.883], [5.663, 3.607, 10.862], [7.038, 2.917, 6.234], [7.554, 9.677, 10.145], [1.665, 5.462, 7.338], [4.079, 0.064, 14.489], [0.577, 5.971, 23.53], [6.938, 2.268, 19.754], [0.339, 5.989, 18.156], [8.217, 7.712, 21.521], [5.497, 0.717, 21.716], [2.66, 2.001, 15.755], [8.262, 2.46, 23.476], [1.871, 2.117, 19.048], [0.572, 2.471, 23.535], [2.945, 7.714, 19.397], [8.325, 7.882, 19.302], [8.313, 4.028, 19.351], [1.12, 2.128, 17.117], [0.57, 9.473, 23.536], [6.97, 4.211, 23.103], [2.708, 4.099, 19.33], [1.722, 9.58, 19.06], [10.232, 8.078, 18.26], [8.62, 5.758, 14.617], [5.052, 6.471, 16.83], [8.218, 4.209, 21.518], [8.262, 9.457, 23.482], [5.497, 4.216, 21.713], [1.719, 7.722, 23.107], [0.247, 0.719, 21.719], [8.383, 0.797, 19.279], [2.967, 7.728, 21.52], [10.434, 2.552, 15.656], [9.294, 9.56, 19.985], [8.217, 0.708, 21.523], [5.497, 7.72, 21.715], [7.193, 9.657, 18.591], [3.203, 0.597, 19.426], [0.245, 7.721, 21.72], [4.382, 2.467, 22.002], [6.968, 7.712, 23.106], [5.75, 2.086, 15.975], [4.154, 6.015, 19.755], [1.717, 0.721, 23.11], [8.267, 5.956, 23.476], [9.633, 2.466, 22.004], [4.236, 2.4, 19.892], [5.821, 2.465, 23.53], [3.013, 9.473, 23.48], [9.353, 4.516, 17.608], [9.507, 2.485, 19.83], [5.621, 2.587, 18.274], [0.976, 8.826, 14.656], [9.872, 4.445, 15.634], [3.138, 8.287, 15.159], [2.165, 6.894, 17.58], [6.082, 8.377, 17.439], [2.968, 4.219, 21.517], [3.018, 5.972, 23.471], [3.015, 2.474, 23.479], [9.635, 5.965, 22.004], [1.272, 4.636, 14.508], [10.199, 0.519, 17.992], [10.452, 6.398, 16.164], [9.631, 9.468, 22.008], [6.966, 0.712, 23.107], [6.458, 7.061, 19.054], [5.824, 5.965, 23.527], [4.385, 5.968, 21.998], [9.244, 5.975, 19.716], [0.247, 4.216, 21.719], [0.235, 10.361, 13.581], [1.348, 4.117, 17.648], [1.722, 4.219, 23.105], [4.38, 9.469, 22.006], [5.82, 9.464, 23.534], [2.968, 0.726, 21.524], [6.618, 4.423, 18.38], [4.055, 8.492, 17.817], [8.907, 7.167, 15.674], [3.517, 7.31, 16.589], [8.892, 10.153, 14.091], [8.162, 3.692, 12.616], [7.455, 4.607, 13.931], [4.121, 9.403, 20.005], [5.759, 8.993, 15.589], [4.276, 0.938, 17.699], [4.234, 1.14, 15.889], [6.052, 5.558, 13.778], [4.215, 4.128, 18.031], [7.686, 1.928, 17.499], [1.096, 9.59, 16.492], [0.377, 0.522, 11.443], [1.597, 5.847, 19.729], [2.438, 2.865, 13.708], [5.358, 5.672, 18.4], [9.432, 8.632, 14.878]]}, "structure_after_r2SCAN": {"cell_angstrom": [10.5, 10.5, 29.0], "elements": "O O Si O O Si O O O O Si Si O Si O O Si Si Si O Si O O O Si Si O O O O Si Si O O O O Si O O O O O Si O Si Si O Si O O O O Si O O O O O O O O Si O Si Si Si O O Si O O O O O Hf O O O O O O Hf Hf Hf Hf O Hf Hf O O O O O O O Hf O Hf O O O O O O Hf O Hf Hf O O Hf O Hf O O O O O Hf Hf Hf O O Hf O O O Hf O O O Hf Hf O O Hf O O O O Hf Hf O O O O Al Al Al O Al O O O Al O O O O Lu O Lu Al O", "tags": "10011100110111100111001010010100011010000001010000110001011001111111010121122121211112211111222221211221122211222122111111112222111221221211222211111111111111111111", "positions_angstrom": [[10.351, 4.867, 11.297], [4.109, 6.675, 7.593], [1.584, 4.051, 8.116], [9.19, 1.138, 10.792], [7.689, 5.483, 10.911], [1.319, 4.188, 11.212], [2.352, 7.379, 5.84], [8.678, 5.124, 7.733], [4.292, 1.396, 10.542], [8.753, 3.461, 9.808], [1.629, 8.667, 6.56], [5.388, 6.392, 13.056], [8.735, 7.556, 16.914], [1.89, 9.217, 9.605], [8.601, 9.934, 12.579], [1.655, 8.47, 8.186], [7.398, 9.168, 8.649], [2.46, 5.769, 13.427], [7.949, 0.26, 11.324], [8.53, 3.449, 15.229], [3.836, 0.393, 6.418], [2.869, 3.189, 7.648], [8.783, 0.772, 14.946], [0.127, 3.354, 7.952], [8.094, 1.937, 15.742], [7.943, 5.652, 6.369], [7.91, 9.407, 5.549], [1.88, 0.496, 9.518], [6.96, 10.434, 7.729], [0.9, 9.051, 10.815], [5.672, 6.67, 8.013], [6.789, 10.482, 6.108], [5.194, 10.15, 5.868], [3.518, 9.327, 9.904], [1.754, 7.195, 13.616], [5.534, 3.272, 6.774], [1.263, 9.413, 17.912], [0.074, 8.82, 6.072], [6.182, 8.06, 8.708], [6.534, 6.389, 6.681], [7.602, 4.289, 5.497], [2.514, 9.981, 6.166], [3.943, 3.288, 6.418], [4.397, 2.42, 12.915], [9.007, 8.393, 6.275], [5.233, 8.997, 14.472], [3.984, 0.674, 8.023], [2.973, 6.073, 6.587], [8.116, 2.613, 7.4], [3.692, 1.853, 5.664], [1.373, 2.699, 11.934], [1.823, 4.154, 9.702], [9.042, 3.619, 8.248], [3.614, 4.779, 5.764], [7.008, 1.477, 5.464], [5.231, 6.07, 11.48], [8.846, 6.849, 5.722], [2.36, 5.194, 11.932], [5.534, 8.031, 13.2], [8.65, 8.45, 7.873], [5.913, 5.393, 8.981], [3.564, 0.433, 9.528], [6.604, 1.129, 11.751], [8.818, 4.34, 11.163], [5.312, 2.139, 11.606], [6.14, 5.091, 10.558], [4.023, 5.895, 13.836], [5.812, 3.535, 10.903], [7.038, 2.917, 6.234], [7.584, 9.672, 10.154], [1.665, 5.462, 7.338], [4.724, 0.032, 14.442], [1.505, 5.84, 23.384], [7.83, 2.19, 19.639], [1.208, 5.826, 18.041], [9.145, 7.581, 21.375], [6.425, 0.586, 21.57], [3.25, 1.819, 15.923], [9.189, 2.329, 23.33], [2.754, 1.995, 18.934], [1.5, 2.34, 23.389], [3.782, 7.58, 19.263], [9.168, 7.769, 19.135], [9.171, 3.876, 19.234], [1.685, 2.172, 17.202], [1.498, 9.343, 23.39], [7.897, 4.081, 22.957], [3.64, 4.031, 19.212], [2.557, 9.463, 18.933], [11.073, 7.929, 18.155], [9.212, 5.757, 14.526], [5.882, 6.402, 16.674], [9.145, 4.078, 21.372], [9.189, 9.326, 23.336], [6.424, 4.086, 21.567], [2.647, 7.591, 22.961], [1.174, 0.588, 21.573], [9.209, 0.653, 19.166], [3.895, 7.597, 21.374], [11.27, 2.5, 15.431], [10.183, 9.438, 19.832], [9.145, 0.578, 21.377], [6.424, 7.589, 21.569], [8.002, 9.562, 18.541], [4.063, 0.462, 19.27], [1.172, 7.59, 21.574], [5.309, 2.336, 21.856], [7.896, 7.581, 22.96], [6.443, 2.057, 15.833], [5.038, 5.873, 19.593], [2.645, 0.591, 22.964], [9.194, 5.825, 23.33], [10.56, 2.335, 21.858], [5.127, 2.281, 19.755], [6.748, 2.334, 23.384], [3.94, 9.342, 23.334], [10.32, 4.13, 17.502], [10.409, 2.339, 19.67], [6.469, 2.483, 18.155], [1.758, 8.937, 14.503], [10.477, 4.358, 15.467], [3.868, 8.253, 15.094], [2.986, 6.738, 17.438], [6.86, 8.346, 17.332], [3.896, 4.089, 21.371], [3.946, 5.841, 23.325], [3.943, 2.344, 23.333], [10.562, 5.835, 21.858], [1.79, 4.553, 14.315], [10.994, 0.396, 17.884], [11.083, 6.217, 16.111], [10.558, 9.338, 21.862], [7.894, 0.581, 22.961], [7.295, 6.966, 18.882], [6.752, 5.834, 23.381], [5.312, 5.838, 21.852], [10.088, 5.826, 19.531], [1.174, 4.085, 21.573], [0.925, 10.553, 13.512], [2.287, 4.079, 17.639], [2.65, 4.088, 22.959], [5.308, 9.338, 21.86], [6.747, 9.334, 23.388], [3.895, 0.595, 21.378], [7.514, 4.325, 18.224], [4.833, 8.37, 17.678], [9.682, 7.157, 15.52], [4.311, 7.188, 16.434], [9.585, 10.129, 13.963], [8.458, 3.677, 12.581], [7.962, 4.644, 13.935], [5.001, 9.279, 19.86], [6.494, 8.972, 15.479], [5.187, 0.794, 17.592], [4.901, 1.125, 15.826], [6.54, 5.547, 13.755], [5.108, 4.023, 17.873], [8.424, 1.768, 17.342], [1.825, 9.406, 16.386], [0.559, 0.644, 11.328], [2.471, 5.796, 19.652], [2.484, 2.49, 13.854], [6.244, 5.569, 18.209], [10.205, 8.639, 14.724]]}, "run_times": ["melt and quench of 2 cells with the learned potential PET-MAD, 64 runs (164 atoms): 2,126 to 6,002 s each on 4 vCPUs (AMD EPYC, Intel Xeon).", "r²SCAN relaxation, 128 runs (164 atoms): 113 to 1,000 s each on 16 vCPUs (AMD EPYC, Intel Xeon).", "HSE06 single point, 4 runs (164 atoms): 379 to 558 s each on 16 vCPUs (AMD EPYC)."]}